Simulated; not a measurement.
{"property": "XPS core-level shifts at a defect", "host": "rutile SnO₂", "formula": "SnO2", "space_group": "P4_2/mnm", "defect": "a vacancy of O next to an interstitial H", "symbol": "v_O–H_i(+1)", "charge": 1, "series": ["Core-level shifts of the host's atoms around an interstitial guest next to a vacancy of O in rutile SnO₂"], "method": "Every value is calculated by DFT, and not measured, in the plane-wave PAW program VASP 6.6.1. The cell has 120 sites, on a lattice from r²SCAN in our DFT code, with one mean-value k-point, a cutoff of 410 eV and the PAW files H, O and Sn_d. The start is the lowest state of this charge in an earlier search of many sites, shapes and spins, in r²SCAN and HSE06. Its relaxation is in the meta-GGA r²SCAN, as a closed shell. That state's bonds, charges and core levels are used to choose at most three atoms, within 5.5 Å of the defect. On that structure, r²SCAN, the screened hybrid HSE06 and the GGA PBEsol give each one's binding energy as the difference of two total energies (ΔSCF), without and with a whole core hole. Its electron leaves the cell, the valence electrons relax, and the atoms and the other core electrons are held. The hole has no spin, and there is no spin–orbit coupling. Such an energy holds a constant of the PAW file, so only its shift is given, from a reference in the same supercell. Our own code aligns each cell with the perfect one by its far atoms' core levels, and takes out the potential of a charged defect's images, as Kumagai and Oba's point charges (Phys. Rev. B 89, 195205) in the crystal's calculated static permittivity. Bader charges are from critic2, with the smooth valence density summed in the whole density's basins, so they can differ from all-electron ones. The warm-ups start from neutral atoms' density, which in a charged cell draws a harmless warning from VASP's mixer (BRMIX).", "definitions": "A positive shift is to a higher binding energy. It's that between two peaks of one sample, with one Fermi level, in the limit of few defects. A defect that moves the Fermi level also moves all the peaks together, which isn't counted. A charged defect's own potential is counted, with no screening by free carriers or by a nearby defect of the other sign. The initial-state part is from the Kohn–Sham core level in the ground state, and the screening part is the rest, which is negative where the electrons screen the hole better than at the reference. The final state is the one that an SCF with a closed shell reached, and there are no satellites, widths or intensities. Few atoms lie beside a dilute defect, so a shift doesn't show that its peak could be seen. A small v is a vacancy.", "lab_check": "This method missed its lab check, whose mark was a mean miss of 25%. On 36 shifts of a host's atom with one or two known bonds changed, r²SCAN's mean miss was 0.63 eV, or 56% of the measured shifts' mean size (59% in HSE06 and 52% in PBEsol). Of the 34 that were measured at 0.3 eV or more, it gave 33 the right sign and 1 almost no shift, but it gave the smaller shift of Si–H in silicon the wrong sign. All are lines of O, C, Si, Ge or As, so no metal's line was checked, and none was measured at a lone defect in a bulk crystal. They are of the same bond at a surface, at an interface or in a film, where its strain, screening and charge differ. Our shift was too large in 13 of the 14 where our defect was charged (mostly O–H), and too small in 15 of the 22 where it was neutral. On 6 shifts between two forms of a guest, mostly in heavily doped or implanted samples, r²SCAN's mean miss was 2.55 eV (89%), with every sign right. Most of that miss is from two shifts in SiO₂ between forms of opposite charge, which it made about 2.5 times too large.", "known_error": "In our tests in r²SCAN, a cell about twice as large moved 35 shifts at 16 charged defects by a mean 0.02 eV (1.5% of their mean size) and at most 0.08, and 12 shifts at 6 neutral ones by a mean 0.04 eV (6%) and at most 0.15, at a deep defect in silicon. A cutoff of 600 eV with harder PAW files for the light elements moved 20 shifts by a mean 0.01 eV (0.7%). Like atoms' core levels in the perfect cells differ by up to 0.04 eV, and mostly by under 0.01, so a shift of under 0.1 eV means little. Searching 61 defects again, with three times the random moves, found a lower state at 7 of their 183 stable charges (4%).", "notes": ["The H fills the vacancy, so this is simply H on that site.", "H has no core level."], "lines": [{"line": "Sn 3d", "atom": "Sn3", "which": "the Sn whose bonds the defect changes most, or one of several such, which is on or near a site of its own, 2.1 Å from the nearest part of the defect", "neighbours_in_r²SCAN": "5 O at 2.03 to 2.06 Å and 1 H at 2.12 Å", "Bader_charge_in_r²SCAN_e": 2.47, "against": "the line of Sn in the perfect crystal", "shift_eV": {"r²SCAN": 0.59, "HSE06": 0.62, "PBEsol": 0.55}, "agreement_between_methods": "The three methods agree on the sign. They span 0.07 eV, or 12% of their mean size.", "parts_in_r²SCAN_eV": {"initial_state": 0.74, "screening": -0.15}, "alignment_and_images_included_in_r²SCAN_eV": 0.28, "reference_sites_in_r²SCAN": [{"neighbours": "6 O at 2.06 to 2.07 Å", "Bader_charge_e": 2.58}]}, {"line": "O 1s", "atom": "O5", "which": "of the O at and around the defect, the one with the largest initial-state shift, which is on or near a site of its own, 2.6 Å from the nearest part of the defect", "neighbours_in_r²SCAN": "3 Sn at 2.05 to 2.10 Å", "Bader_charge_in_r²SCAN_e": -1.26, "against": "the line of O in the perfect crystal", "shift_eV": {"r²SCAN": 0.56, "HSE06": 0.57, "PBEsol": 0.53}, "agreement_between_methods": "The three methods agree on the sign. They span 0.04 eV, or 7% of their mean size.", "parts_in_r²SCAN_eV": {"initial_state": 0.69, "screening": -0.13}, "alignment_and_images_included_in_r²SCAN_eV": 0.27, "reference_sites_in_r²SCAN": [{"neighbours": "3 Sn at 2.06 to 2.07 Å", "Bader_charge_e": -1.29}]}], "structure_in_r²SCAN": {"shape": "One H lies on a 3-fold site of O, with 3 Sn at 2.11 to 2.21 Å.", "largest_force_eV_per_Å": 0.03, "triplet_above_the_closed_shell_at_this_structure_and_k_point_eV": 2.69, "nearest_and_most_shifted_atoms": {"columns": "atom, x, y and z (Å from the defect's middle), Bader charge (e), and initial-state shift (eV; O 1s and Sn 3d) from its own site in the perfect crystal, or for one of the defect's own atoms from its reference", "rows": ["H1 -0.012 0.014 -0.002 -0.50 –", "Sn2 -0.954 0.953 -1.641 +2.47 +0.74", "Sn3 -0.955 0.955 1.646 +2.47 +0.74", "Sn4 1.549 -1.548 0.001 +2.47 +0.74", "O5 -1.820 1.816 0.002 -1.26 +0.69", "O6 -2.326 -0.556 -1.578 -1.28 +0.47", "O7 -2.325 -0.556 1.581 -1.28 +0.48", "O8 0.548 2.333 -1.578 -1.28 +0.48", "O9 2.350 -0.513 1.574 -1.27 +0.54", "O10 2.350 -0.514 -1.572 -1.27 +0.54", "O11 0.548 2.333 1.581 -1.28 +0.48", "O12 0.517 -2.352 1.574 -1.27 +0.53", "O13 0.518 -2.353 -1.571 -1.27 +0.54", "O14 0.006 -0.006 -3.186 -1.27 +0.39", "O15 0.005 -0.006 3.190 -1.27 +0.39", "O16 2.920 1.848 0.001 -1.28 +0.29"]}, "primitive_cell_Å": ["0.0000 0.0000 3.2007", "4.7596 0.0000 0.0000", "0.0000 4.7596 0.0000"], "supercell_matrix": [[-2, 2, -1], [2, -1, -2], [-2, -2, 1]], "nearest_image_Å": 12.4}, "run_times": ["r²SCAN relaxation in VASP, with core levels and a triplet's single point (120 atoms): 483 s on 16 vCPUs (Intel Xeon).", "r²SCAN relaxation of the perfect cell in VASP, with core levels (120 atoms): 275 s on 16 vCPUs (AMD EPYC).", "r²SCAN single point in VASP, and its Bader charges in critic2, 2 runs (120 atoms): 169 to 172 s each on 16 vCPUs (AMD EPYC, Intel Xeon).", "r²SCAN single points without a core hole and with each, in VASP, from a semilocal warm-up, 3 runs (120 atoms): 376 to 479 s each on 16 vCPUs (AMD EPYC).", "HSE06 single point without a core hole, in VASP, from a semilocal warm-up, 2 runs (120 atoms): 693 to 879 s each on 16 vCPUs (AMD EPYC).", "HSE06 single point with a core hole, in VASP, from a semilocal warm-up, 4 runs (120 atoms): 741 to 1,626 s each on 16 vCPUs (AMD EPYC).", "PBEsol single points without a core hole and with each, in VASP, from a semilocal warm-up, 3 runs (120 atoms): 220 to 294 s each on 16 vCPUs (AMD EPYC).", "PBEsol single point without a core hole, in VASP, from a semilocal warm-up (120 atoms): 95 s on 16 vCPUs (Intel Xeon)."]}